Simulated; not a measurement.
{"formula": "Rb3Pm2AcTe6", "space_group": "C2/m", "property": "band gap", "method": {"name": "HSE06, without phonons or spin–orbit coupling", "program": "our DFT code", "known_error": "In our tests on six semiconductors with 4f electrons in the core, HSE06's gap was narrower than the measured one, mostly an edge of absorption, by 0.35 eV on average and by up to 0.6."}, "notes": ["Spin–orbit coupling, which is left out, may narrow this gap.", "In our tests on 257 tellurides, it took 0.2 eV off the gap in the median, and up to 0.6.", "HSE06's band edges were sought on its k-mesh, at points where the ground state's bands lie at or near their edges, and where its own levels pointed to a narrower gap. So a place that symmetry doesn't fix is usually taken from those bands, and is only rough.", "Real 4f levels can lie within the gap, and absorb light below it.", "The gap with spin–orbit coupling isn't calculated, since our PAW files with 4f electrons in the core are only scalar-relativistic.", "Coordinates of k are in the reciprocal axes of the conventional cell.", "The remaining notes are on the crystal's structure and ground state.", "Pm is calculated as trivalent, with its 4f electrons held in the core, so their moment and levels are left out. Its PAW file is pslibrary's, regenerated with an added f projector that was set by agreement with VASP."], "values": {"band_gap_eV": 2.13, "gap_type": "indirect", "valence_top_at": "Γ", "conduction_bottom_at": "zone-boundary point k = (0, 1, 0)", "least_direct_gap_eV": 2.59, "least_direct_gap_at": "near k = (0.03, 0.89, −0.03)", "band_gap_with_spin_orbit_eV": null}, "structure": {"cell": {"a": 8.092, "b": 14.017, "c": 8.867, "beta": 107.74}, "sites": [["Rb", "2a", 0, 0, 0], ["Rb", "4g", 0, 0.3368, 0], ["Pm", "4h", 0, 0.1671, 0.5], ["Ac", "2d", 0, 0.5, 0.5], ["Te", "4i", 0.2235, 0, 0.7089], ["Te", "8j", 0.2433, 0.327, 0.7103]], "relaxed_in": "r²SCAN+rVV10", "starting_structure": "a calculated one from the Alexandria database"}, "ground_state": {"method": "r²SCAN+rVV10", "program": "our DFT code", "energy_above_hull_meV_per_atom": 6, "band_gap_eV": 1.76, "magnetic_order_without_4f_moments": "none"}, "run_times": {"this_property": ["Our DFT code, HSE06 single point with band energies (12 atoms, 3×3×3 k-mesh, bands at 7 k-points): 5.4 min on 32 vCPUs (Intel Xeon)."]}}